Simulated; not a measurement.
{"formula": "NaSmGeO4", "space_group": "Pnma", "property": "effective masses", "method": {"name": "r²SCAN without spin–orbit coupling or phonons, as the bare bands' conductivity masses, averaged over each edge's carriers at 300 K", "program": "Our DFT code and BoltzTraP2 26.3.1"}, "notes": ["A carrier's mass is the harmonic mean over directions.", "The distance to the next band is the least at one k-point, among the states within 0.1 eV of the edge.", "Real 4f levels, which are left out, can lie within the gap, and then take the place of a band edge.", "Values are capped at 50 mₑ. A heavier mass is only rough, and the interpolation's noise can make it far too light.", "Coordinates of k are in the reciprocal axes of the conventional cell.", "The remaining notes are on the crystal's structure and ground state.", "Sm is calculated as trivalent, with its 4f electrons held in the core, so their moment and levels are left out. Its PAW file is pslibrary's, regenerated with an added f projector that was set by agreement with VASP.", "Sm's empty 4f level may really lie below the conduction band, and narrow the gap.", "The gap in r²SCAN is usually too narrow, unless a real 4f level lies inside it."], "caution": "Some of these results are doubtful; see the notes after them.", "structure": {"cell": {"a": 11.617, "b": 6.585, "c": 5.307}, "sites": [["Na", "4a", 0, 0, 0], ["Sm", "4c", 0.2214, 0.25, 0.5008], ["Ge", "4c", 0.4053, 0.25, 0.0615], ["O", "4c", 0.0444, 0.25, 0.3147], ["O", "4c", 0.393, 0.25, 0.7366], ["O", "8d", 0.1699, 0.5456, 0.7102]], "relaxed_in": "r²SCAN", "starting_structure": "a calculated one from the Materials Project"}, "values": {"electron_mass_mₑ": 0.46, "electron_masses_by_direction_mₑ": {"along a": 0.43, "along c": 0.46, "along b": 0.48}, "electron_density_of_states_mass_mₑ": 0.45, "effective_density_of_conduction_states_at_300_K_per_cm3": 7.6e+18, "conduction_bottom_at": "Γ", "distance_to_the_next_conduction_band_eV": 1.22, "hole_mass_mₑ": 3.3, "hole_masses_by_direction_mₑ": {"along b": 1.4, "along c": 4.4, "along a": "over 50"}, "hole_density_of_states_mass_mₑ": 6.4, "effective_density_of_valence_states_at_300_K_per_cm3": 4.1e+20, "valence_top_at": "zone-boundary point k = (0.5, 0, 0.5)", "distance_to_the_next_valence_band_eV": 0.0}, "ground_state": {"method": "r²SCAN", "program": "our DFT code", "energy_above_hull_meV_per_atom": 0, "magnetic_order_without_4f_moments": "none"}, "notes_on_the_results": {"notes": ["Holes, whose edge lies at the zone-boundary point k = (0.5, 0, 0.5): 1.45 mₑ along b, 4.42 along c and 190 along a, with a harmonic mean of 3.26. Their density-of-states mass, with all bands and valleys, is 6.42 mₑ. Two bands meet at the edge."], "on_the_method": {"known_error": "We have no test on bands as narrow as its holes', whose masses depend strongly on the functional, and whose real carriers often hop as small polarons."}}, "run_times": {"this_property": ["Our DFT code, r²SCAN single point with band energies, 5 runs (28 atoms, 24 k-points): from 11 s (bands at 36 k-points) to 29 s (bands at 320 k-points) on 16 vCPUs (AMD EPYC), summing to 1.9 min.", "BoltzTraP2, band interpolation and Boltzmann transport (28 atoms, 11 bands, 341 irreducible k-points): 5 s on 4 vCPUs (AMD EPYC).", "Together these used 30 vCPU-minutes."]}}